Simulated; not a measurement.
{"formula": "Cs2CaSnBr6", "space_group": "Fm-3m", "property": "band gap", "method": {"name": "HSE06, without phonons or spin–orbit coupling, but for the values that name the coupling", "program": "dft", "known_error": "In our tests on 31 oxides and halides of Zn, Cd, Ga, In, Ge, Sn or Sb, HSE06's gap was nearly always narrower than the measured one, by 0.55 eV on average."}, "notes": ["The change that spin–orbit coupling makes to the gap is from HSE06 made self-consistent with it."], "structure": {"cell": {"a": 11.473}, "sites": [["Cs", "8c", 0.25, 0.25, 0.25], ["Ca", "4a", 0, 0, 0], ["Sn", "4b", 0.5, 0.5, 0.5], ["Br", "24e", 0.2466, 0, 0]], "relaxed_in": "r²SCAN+rVV10", "starting_structure": "a calculated one from the Alexandria database"}, "values": {"band_gap_eV": 3.87, "gap_type": "direct", "valence_top_at": "L", "conduction_bottom_at": "L", "least_direct_gap_eV": 3.87, "band_gap_with_spin_orbit_eV": 3.78, "least_direct_gap_with_spin_orbit_eV": 3.78}, "ground_state": {"method": "r²SCAN+rVV10", "program": "dft", "energy_above_hull_meV_per_atom": 24, "band_gap_eV": 3.42, "band_gap_with_spin_orbit_eV": 3.33, "magnetic_order": "none"}, "run_times": {"this_property": ["HSE06 single point with band energies (10 atoms, 16 k-points, bands at 2 k-points): 14 s on 16 vCPUs (Intel Xeon).", "HSE06 single point (10 atoms, 2×2×2 k-mesh): 7 s on 16 vCPUs (Intel Xeon).", "HSE06+SOC single point (10 atoms, 2×2×2 k-mesh): 21 s on 16 vCPUs (Intel Xeon).", "Together these used 11 vCPU-minutes."]}}